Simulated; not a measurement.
{"formula": "CuWO4", "space_group": "P-1", "property": "relaxed structure and ground state", "method": {"name": "PBE0", "program": "dft", "in_general": "The crystal is relaxed with density functional theory in a plane-wave PAW code, using PBE0, a hybrid functional with a quarter of exact exchange, with spin. DFT starts from a learned potential's guess (PET-MAD or PET-OMat) where that lies near the starting structure, and from the starting structure too where the guess goes far. A few collinear magnetic orders are tried wherever a moment survives, and the relaxation keeps the starting symmetry unless such an order lowers it. All this is at 0 K, for perfectly ordered crystals, without zero-point energy, spin–orbit coupling, a Hubbard U or long-range dispersion forces. Here r²SCAN relaxes each crystal first and searches its magnetic orders. PBE0 then relaxes it again on a coarser k-mesh, and its energy is corrected to the usual mesh by the change that r²SCAN shows between the two. In HSE06, where we tested it, that leaves an error of about 2 meV per atom in an insulator, and up to 20 in a metal. Where both functionals give a crystal no moments and a gap of over 0.15 eV, and r²SCAN shows that the coarser mesh displaces its structure, that is corrected in the same way."}, "structure": {"cell": {"a": 4.787, "b": 4.874, "c": 5.937, "alpha": 87.57, "beta": 80.6, "gamma": 86.32}, "sites": [["Cu", "2i", 0.0072, 0.2469, 0.3444], ["W", "2i", 0.477, 0.2569, 0.8304], ["O", "2i", 0.2332, 0.8998, 0.3783], ["O", "2i", 0.2543, 0.4315, 0.6568], ["O", "2i", 0.288, 0.9531, 0.9142], ["O", "2i", 0.2891, 0.4299, 0.1222]], "relaxed_in": "PBE0", "starting_structure": "a measured one from the Crystallography Open Database", "before_relaxation": {"space_group": "P-1", "cell": {"a": 4.71, "b": 4.885, "c": 5.845, "alpha": 88.35, "beta": 82.8, "gamma": 87.49}, "sites": [["Cu", "2i", 0.0065, 0.2445, 0.3392], ["W", "2i", 0.4775, 0.2553, 0.8271], ["O", "2i", 0.2365, 0.9015, 0.3802], ["O", "2i", 0.2527, 0.4255, 0.6433], ["O", "2i", 0.2825, 0.9465, 0.909], ["O", "2i", 0.2845, 0.4271, 0.1222]]}}, "values": {"volume_Å3_per_atom": 11.36, "density_g_per_cm3": 7.59, "formation_energy_eV_per_atom": -1.669, "band_gap_eV": 4.34, "least_direct_gap_eV": 4.44, "magnetic_order": "antiferromagnetic", "net_spin_moment_μB_per_formula_unit": 0.0, "largest_atomic_spin_moment_μB": 0.77}, "measured": ["Measured at an unlisted temperature: a = 4.710 Å, b = 4.885 Å, c = 5.845 Å, α = 88.35°, β = 82.80° and γ = 87.49° (Schofield et al., Acta Crystallographica B, 1997; COD 2101692). The relaxed volume is 2.3% larger. In the measured cell, the relaxed fractional coordinates put every atom within 0.09 Å of its measured place."], "notes_on_the_results": {"notes": ["Relaxed CuWO₄: space group P-1, 12 atoms in the primitive cell, 11.36 Å³ per atom, 7.59 g/cm³", "Neighbours: Cu has 6 O (4 at 1.94 to 1.98 and 2 at 2.51 to 2.58 Å) [CuO₆ octahedron, uneven bonds, angles 80 to 101°; 1 more O at 3.05 Å]. W has 6 O at 1.76 to 2.21 Å [WO₆ octahedron, uneven bonds, angles 74 to 103°]. O1 has 1 W at 1.85 Å and 2 Cu at 1.97 and 1.98 Å. O2 has 1 W at 1.76 Å and 2 Cu at 1.94 and 2.58 Å. O3 has 2 W at 1.79 and 2.21 Å (104° apart) and 1 Cu at 2.51 Å. O4 has 1 Cu at 1.96 Å and 2 W at 2.01 Å. The shortest Cu–Cu distance is 2.97 Å, W–W 3.17 Å and Cu–W 3.44 Å.", "Formation energy: −1.669 eV per atom, from fcc Cu (space group Fm-3m), bcc W (space group Im-3m) and O₂ molecules.", "Magnetism: antiferromagnetic, with no net moment. Spins are parallel out to 4.69 Å, and opposed in all of the Cu–Cu pairs at 4.79 Å and in none at 4.84 Å. The spins form alternating (100) layers, 4.7 Å apart. The moments within atomic spheres, whose radii are about 0.4 of each atom's shortest bond and so grow with it, are Cu ±0.77, O1 ±0.09, O2 ±0.03, O4 ±0.04 μB. r²SCAN searched the magnetic orders from 17 collinear starts, and its best with opposed spins was then relaxed in PBE0, as were parallel spins. In PBE0 it lies 5.7 meV per Cu below them. In r²SCAN itself, the best order with opposed spins lies 15.1 meV per Cu below parallel spins.", "r²SCAN had relaxed the crystal to 11.13 Å³ per atom.", "Band gap (PBE0): 4.34 eV, indirect. The least direct gap is 4.44 eV. That is in the zone of the magnetic cell, which is twice as large as the crystal's primitive cell and folds its bands. On this structure r²SCAN's gap is 1.39 eV, and its least direct gap is 1.40 eV."]}, "run_times": {"this_calculation": ["r²SCAN single point, 6 runs (12 atoms): from 6 s (48 k-points, spin-polarised) to 33 s (96 k-points, spin-polarised, light settings) on 4 vCPUs, summing to 97 s.", "r²SCAN single point, 23 runs (spin-polarised): from 6 s (24 atoms, 48 k-points, light settings) to 35 s (24 atoms, 144 k-points) on 16 vCPUs, summing to 4.7 min.", "r²SCAN relaxation, 3 runs (spin-polarised): from 12 s (24 atoms, 36 k-points, 6 steps) to 40 s (24 atoms, 160 k-points, 6 steps) on 16 vCPUs (AMD EPYC), summing to 69 s.", "PBE0 single point, 2 runs (spin-polarised): 32 s (12 atoms, 48 k-points) and 41 s (24 atoms, 24 k-points) on 16 vCPUs.", "PBEsol+U single point, 4 runs (spin-polarised): from 5 s (12 atoms, 3×3×3 k-mesh) to 7 s (24 atoms, 12 k-points) on 4 vCPUs (AMD EPYC), summing to 23 s.", "PBEsol+U search for the lowest filling of the orbitals, 2 runs (spin-polarised, light settings): 6 s (24 atoms, 12 k-points) and 10 s (12 atoms, 3×3×3 k-mesh) on 4 vCPUs (AMD EPYC).", "PBE0 single point, 2 runs (spin-polarised): 3.4 min (12 atoms, 48 k-points) and 6.6 min (24 atoms, 24 k-points) on 16 vCPUs (Intel Xeon).", "PBE0 relaxation, 2 runs (spin-polarised): 97 s (12 atoms, 48 k-points, 8 steps) and 7.2 min (24 atoms, 24 k-points, 7 steps) on 16 vCPUs.", "r²SCAN single point with band energies, 3 runs (24 atoms, 144 k-points, spin-polarised): from 23 s (bands at 38 k-points) to 54 s (bands at 156 k-points) on 16 vCPUs, summing to 1.9 min.", "PBE0 single point with band energies (24 atoms, 32 k-points, bands at 2 k-points, spin-polarised): 80 s on 16 vCPUs (Intel Xeon).", "Together these used 7.9 vCPU-hours."]}}